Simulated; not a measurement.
{"formula": "CaAgSeBr", "space_group": "R-3m", "property": "orbital make-up of the electronic states", "method": {"name": "r²SCAN+rVV10, with Löwdin's projections of the states", "program": "our DFT code", "known_error": "In our tests on 61 crystals, our DFT code and VASP agreed within 0.05 eV on a centre and 1 point on a share nine times in ten, but another choice of orbitals often changes a share by 10 to 60% of itself, and typically moves a centre by 0.1 eV, or by 0.3 for an early metal's d and 0.7 for a metal's p."}, "notes": ["Our DFT code projects the states on free atoms' orbitals, made orthogonal by Löwdin's method, and our own script averages over energy, so counts and shares are approximate.", "A shell's centre is the mean energy of the middle 80% of its filled states, over all its element's atoms, and its marks are the means around their 10% and 90% points. Its count includes its share of the bonds, so a formally empty shell has one too.", "Energies are from the valence-band top, and states are counted down to −12 eV, or −17 for Se 4p and Br 4p. A shell may have gaps between its marks, so its centre is a mean and needn't be a level. Weight in a distant band can pull a mark far out, and the centre too.", "The shares of the highest filled and the lowest empty state are means over any states that are degenerate with them. Those within 0.3 eV can differ, since a flatter band nearby can outweigh that state.", "The empty d shell of Ca is projected on for the shares, and not for the counts.", "The d shell of Ca is wide enough to take in part of the neighbours' states, so its weight in the filled states can be too high.", "These states are calculated without spin–orbit coupling, which would split Br 4p and Se 4p.", "The remaining notes are on the crystal's structure and ground state.", "r²SCAN+rVV10 puts Cu's and Ag's filled d levels too high, so such a compound's gap is typically 0.6 to 1.1 eV too narrow, and can close."], "caution": "Some of these results are doubtful; see the notes after them.", "structure": {"cell": {"a": 4.285, "c": 39.713}, "sites": [["Ag", "6c", 0, 0, 0.1865], ["Ca", "6c", 0, 0, 0.4102], ["Se", "6c", 0, 0, 0.1174], ["Br", "6c", 0, 0, 0.2947]], "relaxed_in": "r²SCAN+rVV10", "starting_structure": "a calculated one from the Alexandria database"}, "values": {"filled_shells": {"Ag 4d": {"electrons_per_atom": 9.9, "centre_eV": -3.24, "lower_mark_eV": -4.3, "upper_mark_eV": -1.4}, "Se 4p": {"electrons_per_atom": 5.2, "centre_eV": -2.26, "lower_mark_eV": -4.4, "upper_mark_eV": -0.3}, "Br 4p": {"electrons_per_atom": 5.7, "centre_eV": -2.64, "lower_mark_eV": -3.4, "upper_mark_eV": -2.0}}, "shares_within_0.3_eV_of_the_valence_band_top_percent": {"Se 4p": 62, "Ag 4d": 25, "Ca 3d": 6, "Br 4p": 5, "the rest": 2}, "shares_within_0.3_eV_of_the_conduction_band_bottom_percent": {"Se 4p": 18, "Br 4p": 5, "Ca 3d": 2, "the rest": 75}, "shares_of_the_highest_filled_state_percent": {"Se 4p": 68, "Ag 4d": 19, "Ca 3d": 7, "Br 4p": 5, "the rest": 1}, "shares_of_the_lowest_empty_state_percent": {"Se 4p": 15, "Br 4p": 4, "the rest": 81}}, "ground_state": {"method": "r²SCAN+rVV10", "program": "our DFT code", "energy_above_hull_meV_per_atom": 20, "magnetic_order": "none"}, "notes_on_the_results": {"notes": ["The rest of the states lies in shells that aren't named, such as most elements' outer s, or in no orbital, as between the atoms. At the conduction-band bottom it is so large that the named shells are a poor description. Most metals' empty p shells aren't projected on, so their neighbours' counts and shares take in part of that weight."]}, "run_times": {"this_property": ["Our DFT code, r²SCAN+rVV10 single point with density of states, 2 runs (8 atoms, 7×7×7 k-mesh, 15×15×15 k-mesh for the density of states): 33 to 50 s each on 16 vCPUs (Intel Xeon).", "Of these, the runs added for the analysis of the shells (methods run: r²SCAN+rVV10) used 13 vCPU-minutes.", "Of these, the runs added for the analysis of the band edges (methods run: r²SCAN+rVV10) used 8.8 vCPU-minutes.", "A calculation may also rest on runs that weren't added for it."]}}